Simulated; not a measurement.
{"formula": "MgCd4Te5", "space_group": "R3m", "property": "point defect", "of": {"defect": "interstitial H"}, "method": {"name": "DD-RSH-CAM supercell at one k-point, with the atoms held where r²SCAN+rVV10 left them after a search in PBEsol, and corrected for its size", "program": "VASP 6.6.1, with our DFT code for the band gap and the permittivities, and pydefect 0.10.1 for the correction", "known_error": "Hydrogen's levels were 0.13 eV from measured ones on average in eight semiconductors."}, "notes": ["Charges from +1 to −1 were calculated, in a supercell of 70 atoms whose images lie 12.2 Å apart. There, at one mean-value k-point, away from Γ, VASP relaxed eleven defect structures with PBEsol, and then, with r²SCAN+rVV10, the best at each charge that the defect held. A relaxation stops, often at its first step in the second functional, once it is predicted to gain under 4 meV more in the first or 8 meV in the second, and that gain is counted. One that runs out of steps may have up to 50 meV left. The size correction (after Kumagai and Oba) uses a static permittivity of 9.6 to 9.8 by axis.", "VASP then ran DD-RSH-CAM on four of the defect's structures and on the perfect cell, with the atoms held. Those are the states that were stable in r²SCAN or might become so, and the hybrid hasn't tested any other charge. The valence-band top is the perfect cell's highest level, moved by r²SCAN's step from its k-point to the true top, and the gap of 2.2 eV is DD-RSH-CAM's by our DFT code. These values leave out spin–orbit coupling, which narrows the ground state's gap by 0.26 eV. DD-RSH-CAM's share of exact exchange falls from 100% at short range to 14% at long range, which is the inverse of the crystal's electronic permittivity, and is half way between at 0.4 Å.", "Only its likeliest places were calculated, so a lower one may have been missed. Only the nearest neighbours are listed, so longer bonds may be left out.", "The remaining notes are on the crystal's structure and ground state.", "The gap in r²SCAN+rVV10 is typically 20 to 30% too narrow, by our tests.", "With spin–orbit coupling a gap in r²SCAN+rVV10 is usually too narrow, so it needn't be nearer the real one than the gap without."], "values": {"host_band_gap_eV": 2.23, "stable_charges": [1, -1], "transition_levels": [{"charges": "+1/-1", "above_valence_band_eV": 1.32, "below_conduction_band_eV": 0.91}]}, "structure": {"cell": {"a": 4.601, "c": 56.287}, "sites": [["Mg", "3a", 0, 0, 0], ["Cd", "3a", 0, 0, 0.1998], ["Cd", "3a", 0, 0, 0.3991], ["Cd", "3a", 0, 0, 0.6001], ["Cd", "3a", 0, 0, 0.7995], ["Te", "3a", 0, 0, 0.1496], ["Te", "3a", 0, 0, 0.3488], ["Te", "3a", 0, 0, 0.5499], ["Te", "3a", 0, 0, 0.7493], ["Te", "3a", 0, 0, 0.9504]], "relaxed_in": "r²SCAN+rVV10", "starting_structure": "a calculated one from the Alexandria database"}, "ground_state": {"method": "r²SCAN+rVV10", "program": "our DFT code", "energy_above_hull_meV_per_atom": 1, "magnetic_order": "none"}, "notes_on_the_results": {"notes": ["As the Fermi level rises through the gap, the defect's charge goes from +1 to −1. (+1/−1) lies 1.32 eV above the valence-band top and 0.91 eV below the conduction-band bottom. It takes more than one electron at once (negative U), and there the charge 0 lies 0.78 eV higher.", "Counting from the valence-band top, the study from r²SCAN+rVV10's energies, in HSE06's gap of 1.8 eV, has (+1/−1) at 0.94 eV. That puts (+1/−1) 0.85 eV below HSE06's conduction-band bottom.", "At a charge of +1, it has 1 Te at 1.68 Å, and one Cd atom has moved 0.7 Å away from it. At a charge of −1, it has 3 Mg at 2.04 to 2.07 Å."]}, "run_times": {"this_property": ["Our DFT code, r²SCAN DFPT permittivity and Born charges with their ground state (10 atoms, 100 k-points, further k-points of its own for the field's response): 88 s on 16 vCPUs (AMD EPYC).", "Our DFT code, RPA@r²SCAN dielectric matrix at one q-point with its ground state (10 atoms, 4 k-points, 1,435 empty bands, 150 eV screening cutoff): 39 s on 16 vCPUs (AMD EPYC).", "Our DFT code, DD-RSH-CAM single point (10 atoms, 49 k-points): 1.8 min on 16 vCPUs (AMD EPYC).", "Our DFT code, r²SCAN single point, 2 runs (10 atoms): 10 s (25 k-points) and 19 s (128 k-points) on 4 vCPUs (AMD EPYC).", "Our DFT code, r²SCAN single point with band energies, 3 runs (10 atoms): from 15 s (25 k-points, bands at 7 k-points) to 30 s (64 k-points, bands at 4 k-points) on 4 vCPUs, summing to 71 s.", "Our DFT code, HSE06 single point (10 atoms, 49 k-points): 62 s on 16 vCPUs (AMD EPYC).", "Our DFT code, r²SCAN DFPT Γ-point phonons, permittivity and Born charges with their ground state (10 atoms, 100 k-points, further k-points of its own for the field's response): 2.1 min on 16 vCPUs (AMD EPYC).", "pydefect, finite-size charge corrections, 18 runs: 2 to 4 s each on 4 vCPUs, summing to 47 s.", "Its runs, timed or not, include those on the perfect crystal, and the semilocal search for the defect's structures."]}}